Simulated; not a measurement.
{"material": "amorphous Al₂SiO₅", "defect": "Ge in place of Al", "method": "These results are calculated by density functional theory, in the hybrid HSE06 unless a key names another functional. The film is modelled by 6 periodic cells, with no surface, which were chosen from 8 for a low energy, a wide gap and few dangling bonds. First the learned potential PET-MAD-S 1.6 quenched them from the melt at about 70 K/ps, with springs to keep hot anions from pairing. r²SCAN then aged each by keeping whichever of over 100 local disturbances lowered it, and r²SCAN+rVV10 relaxed it to zero stress. Plain r²SCAN then relaxed its atoms once more. Each site is a random Al atom of a cell. The film only relaxes about the defect, and isn't melted or annealed with it, so an impurity that was there during growth may be bonded otherwise. Our plane-wave PAW DFT code relaxed each charge at fixed volume and spin, first in r²SCAN (500 eV) from distorted starts and from the neighbouring charges' structures, and then in HSE06 (450 eV) from the best of those, at the k-point (¼, ¼, ¼), with Γ too for the band edges. Spin–orbit coupling and zero-point motion are left out. Charged cells have Kumagai and Oba's correction, and vertical levels that of Gake et al., both in our own code, with the film's dielectric constants from perturbation theory in r²SCAN, at Γ in one to three of its cells.", "known_error": "In our tests, mostly on vacancies, H and main-group guests in oxides and nitrides, a site's thermodynamic level in HSE06 moved by 0.05 eV in VASP at the same structures (root mean square), by 0.2 in a cell four times as large, and by 0.2 with 60% more starts, which moved a mean of six sites by 0.1. Most hardly moved, and a few by 1 eV or more. Those starts moved HSE06's vertical levels by 0.4 eV, and formation energies in both HSE06 and r²SCAN by 0.2, apart from two sites in Si₃N₄. Where we compared them, HSE06's gaps of such cells lay from about 1.5 eV under measured ones (SiO₂ and AlN) to about 1 over (Nb₂O₅), so whether a level near an edge is in a real film's gap isn't settled.", "check_against_measurements": "In HSE06, eleven vertical levels in amorphous oxides were 0.9 eV from measured absorption, photoemission and detrapping energies (root mean square), which misses our bar of 0.6, though an absorption also has the attraction that these leave out. The error in a change was 1.2 eV, against 2.1 for predicting none. HSE06's thermodynamic levels in two silicate glasses failed against redox potentials in melts: under 80% of pairs were in order, and changes were worse than predicting none. A melt compensates each charge and these cells don't, and the errors follow the defect's charge, by about 1 eV for each unit.", "warnings": ["Some of these results are doubtful; see the notes after them."], "definitions": "A level is the Fermi level at which two relaxed charges are equal in energy, whatever barrier lies between them. A vertical level keeps the atoms of its first charge, and has no attraction between electron and hole. Each method's edges are its own highest filled and lowest empty levels of the same cell with nothing added. They can be tail states, and they and the film's own traps can lie on the miscoordinated atoms that a fast quench leaves. U is the level at which a charge gains an electron less that at which it loses one. It is given only at sites where every carrier is on or beside the defect, and the spin on the Ge changes in both steps with no bond between anions made or broken, so its mean needn't be the difference of the mean levels. A carrier counts as spread if under about half of it lies in a sphere of 15 atoms' volume. So small a cell can't hold a shallow, hydrogen-like state. A state with no unpaired electron is spin-restricted. Each method has its own state of each charge, which is the lowest that it found, except that one with a spread carrier has to be 0.7 eV lower to count, and one with a carrier trapped elsewhere 0.5 eV. Charges that weren't tried can be lower, as the film itself can trap further carriers. A bond is any contact within 0.45 Å of the covalent radii's sum that no third atom bridges at over 80°. Formation energies have the Fermi level at the method's own valence edge, and exchange atoms with Ge and fcc Al. They leave out what the glass itself gained, where undoing the defect shows a gain. If the Ge held all the change, its formal valence would be the charge plus 3. An atom's spin or share is that in its Voronoi cell.", "charges_tried": ["+1", "0", "−1"], "site": "5 of 6", "place_angstrom": [0.37, 4.8, 1.29], "bonds_of_the_Al_that_was_there_in_r2scan": "O at 1.74, O at 1.75, O at 1.81, O at 1.83 Å", "the_host_cells_atoms_by_number_of_bonds_in_r2scan": {"Al": {"4": 16, "5": 10, "6": 2}, "O": {"2": 27, "3": 42, "4": 1}, "Si": {"4": 12, "5": 2}}, "structure_before_relaxing_made_from_the_r2scan_host": {"lattice_angstrom": [[11.009, -0.311, -0.228], [-0.307, 11.011, 0.206], [-0.23, 0.211, 10.823]], "positions_angstrom": {"Al1": [6.0, 6.7, 10.81], "Al2": [8.06, 6.81, 1.91], "Al3": [4.64, 6.06, 7.25], "Al4": [0.9, 2.07, 6.9], "Al5": [4.63, 9.27, 8.98], "Al6": [7.12, 8.75, 8.77], "Al7": [1.11, 8.43, 4.56], "Al8": [6.62, 0.71, 7.56], "Al9": [6.3, 3.85, 6.67], "Al10": [0.59, 6.85, 8.9], "Al11": [0.05, 7.91, 0.75], "Al12": [3.4, 9.08, 6.55], "Al13": [-0.31, 6.62, 5.74], "Al14": [2.68, 6.53, 0.57], "Al15": [4.84, 7.39, 2.57], "Al16": [1.22, 1.0, 9.64], "Al17": [4.71, 1.25, 10.15], "Al18": [0.21, 3.63, 4.38], "Al19": [6.1, 2.86, 4.04], "Al20": [9.0, 5.83, 9.9], "Al21": [4.12, 9.52, 1.2], "Al22": [1.09, 2.27, 1.63], "Al23": [0.47, 10.27, 6.88], "Al24": [3.29, 3.5, 5.77], "Al25": [4.14, 1.19, 2.29], "Al26": [9.71, 8.65, 3.17], "Al27": [2.98, 5.96, 4.7], "O28": [5.08, 4.39, 8.02], "O29": [6.64, 10.28, 4.28], "O30": [3.37, 5.22, 1.55], "O31": [9.57, 10.31, 3.63], "O32": [1.33, 3.64, 0.29], "O33": [3.64, 7.84, 1.3], "O34": [0.73, 3.86, 2.71], "O35": [11.27, 4.82, 8.83], "O36": [3.42, 10.2, 7.92], "O37": [9.53, 7.81, 12.54], "O38": [-0.74, 7.38, 10.05], "O39": [7.59, 7.9, 7.38], "O40": [7.44, 3.87, 5.0], "O41": [5.1, 1.23, 8.37], "O42": [0.92, 9.38, 3.14], "O43": [0.21, 7.14, 7.27], "O44": [4.15, 7.03, 4.07], "O45": [3.03, 1.08, 9.53], "O46": [4.92, 1.11, 3.83], "O47": [6.05, 10.01, 8.21], "O48": [10.23, 1.93, 3.92], "O49": [1.41, 6.71, 4.77], "O50": [5.23, 3.67, 2.74], "O51": [3.39, 5.31, 6.29], "O52": [10.36, 1.86, 0.96], "O53": [8.44, 0.55, 7.99], "O54": [6.32, 5.76, 6.58], "O55": [4.77, 2.99, 10.34], "O56": [8.71, 6.09, 5.76], "O57": [4.83, 5.66, 10.19], "O58": [2.82, 4.45, 9.2], "O59": [7.4, 10.8, 1.78], "O60": [1.57, 0.4, 7.8], "O61": [1.4, 3.33, 5.67], "O62": [1.69, 9.21, 6.05], "O63": [8.33, 5.56, 3.1], "O64": [8.27, 5.51, 8.35], "O65": [9.5, 4.51, 11.1], "O66": [4.2, 7.79, 7.51], "O67": [3.07, 4.32, 4.02], "O68": [7.25, 2.01, 3.01], "O69": [2.05, 7.24, 9.79], "O70": [1.07, 2.61, 8.75], "O71": [1.05, 0.82, 2.86], "O72": [1.0, 6.44, 1.28], "O73": [7.39, 2.65, 7.45], "O74": [6.27, 0.85, 5.9], "O75": [1.58, 0.84, 0.61], "O76": [9.24, 2.78, 9.27], "O77": [4.27, 9.83, 5.28], "O78": [5.08, 3.29, 5.51], "O79": [5.79, 8.08, 9.75], "O80": [0.28, 11.6, 5.72], "O81": [7.87, 8.38, 2.93], "O82": [10.21, 4.68, 4.69], "O83": [-0.73, 11.54, 9.81], "O84": [3.08, 2.0, 6.83], "O85": [10.14, 2.19, 6.81], "O86": [8.45, 9.37, 9.63], "O87": [7.81, 2.2, 0.4], "O88": [6.2, 6.7, 1.74], "O89": [7.98, 6.28, 0.12], "O90": [10.38, 7.8, 4.56], "O91": [9.98, 9.68, 7.44], "O92": [5.42, 9.14, 2.36], "O93": [0.95, 9.41, 0.73], "O94": [3.01, 2.53, 2.1], "O95": [3.02, 10.62, 2.09], "O96": [5.51, 1.0, 1.14], "O97": [4.38, 10.29, 10.47], "Si98": [3.69, 4.0, 2.53], "Si99": [7.77, 6.37, 7.09], "Si100": [7.14, 1.33, 1.6], "Si101": [8.93, 2.17, 7.82], "Si102": [6.91, 9.68, 2.84], "Si103": [8.55, 4.94, 4.53], "Si104": [4.4, 4.27, 9.52], "Si105": [9.3, 10.37, 8.72], "Si106": [1.29, 10.52, 1.91], "Si107": [3.41, 0.83, 7.93], "Si108": [1.3, 4.02, 9.49], "Si109": [9.34, 2.64, 0.05], "Si110": [5.34, 10.96, 4.97], "Si111": [10.85, 0.48, 3.82], "Ge112": [0.37, 4.8, 1.29]}}, "gap_in_hse06_ev": 5.68, "gap_in_r2scan_ev": 4.56, "levels": [{"charges": "+1/0", "above_valence_edge_in_hse06_ev": 3.49, "below_conduction_edge_in_hse06_ev": 2.19, "above_valence_edge_in_r2scan_ev": 2.56}, {"charges": "0/−1", "above_valence_edge_in_hse06_ev": 3.02, "below_conduction_edge_in_hse06_ev": 2.66, "above_valence_edge_in_r2scan_ev": 2.22}, {"charges": "+1/−1", "above_valence_edge_in_hse06_ev": 3.26, "below_conduction_edge_in_hse06_ev": 2.43, "above_valence_edge_in_r2scan_ev": 2.39}], "vertical_levels": [{"from_charge": "+1", "to_charge": "0", "above_valence_edge_in_hse06_ev": 5.75, "below_conduction_edge_in_hse06_ev": -0.06, "notes_on_hse06": ["Here it lies within the conduction band."]}, {"from_charge": "0", "to_charge": "+1", "above_valence_edge_in_hse06_ev": 1.08, "below_conduction_edge_in_hse06_ev": 4.6}, {"from_charge": "0", "to_charge": "−1", "above_valence_edge_in_hse06_ev": 5.09, "below_conduction_edge_in_hse06_ev": 0.59}, {"from_charge": "−1", "to_charge": "0", "above_valence_edge_in_hse06_ev": 1.17, "below_conduction_edge_in_hse06_ev": 4.52}], "u_by_charge_in_hse06_ev": {"0": -0.47}, "states_in_hse06": [{"charge": "+1", "unpaired_electrons": 0, "lowest_of_the_charges_tried_at_fermi_levels": "below 3.26 eV", "formation_energy_in_r2scan_ev": 2.82, "correction_included_in_hse06_ev": 0.33, "bonds_of_the_added_Ge": "O at 1.72, O at 1.74, O at 1.80, O at 1.83 Å", "unpaired_electrons_tried_in_either_method": [0], "starts": {"HSE06": 1, "r²SCAN": 7}, "largest_force_ev_per_angstrom": 0.007, "relaxed_positions_of_atoms_that_moved_over_0.15_angstrom": {"Al14": [2.99, 6.39, 0.39], "O28": [5.15, 4.63, 8.16], "O57": [4.53, 5.79, 10.39]}}, {"charge": "0", "unpaired_electrons": 1, "carriers": "on or beside the defect", "formation_energy_in_r2scan_ev": 5.37, "bonds_of_the_added_Ge": "O at 1.82, O at 1.86, O at 1.93, O at 2.11 Å", "atoms_with_most_spin": [{"atom": "Ge112", "spin": 0.46}, {"atom": "O65", "spin": 0.17, "from_the_added_atom_angstrom": 2.1, "bonds": "Si at 1.67, Al at 1.79, Ge at 2.11 Å"}, {"atom": "O72", "spin": 0.14, "from_the_added_atom_angstrom": 1.9, "bonds": "Al at 1.82, Al at 1.83, Ge at 1.86 Å"}, {"atom": "O34", "spin": 0.13, "from_the_added_atom_angstrom": 1.8, "bonds": "Al at 1.79, Ge at 1.82, Al at 1.94 Å"}], "unpaired_electrons_tried_in_either_method": [1], "starts": {"HSE06": 1, "r²SCAN": 12}, "largest_force_ev_per_angstrom": 0.019, "relaxed_positions_of_atoms_that_moved_over_0.15_angstrom": {"O32": [1.23, 3.78, 0.38], "O34": [0.83, 3.82, 2.81], "O65": [9.27, 4.46, 10.93], "O72": [1.12, 6.54, 1.35], "Ge112": [0.2, 4.94, 1.52]}}, {"charge": "−1", "unpaired_electrons": 0, "carriers": "on or beside the defect", "lowest_of_the_charges_tried_at_fermi_levels": "above 3.26 eV", "formation_energy_in_r2scan_ev": 7.59, "correction_included_in_hse06_ev": 0.19, "bonds_of_the_added_Ge": "O at 1.87, O at 1.97, O at 2.19 Å", "other_minima": [{"uncorrected_energy_over_this_in_hse06_ev": 0.09, "unpaired_electrons": 0}], "unpaired_electrons_tried_in_either_method": [0, 2], "starts": {"HSE06": 2, "r²SCAN": 17}, "largest_force_ev_per_angstrom": 0.047, "relaxed_positions_of_atoms_that_moved_over_0.15_angstrom": {"Al6": [7.07, 8.73, 8.62], "Al15": [4.73, 7.29, 2.52], "Al20": [8.85, 5.88, 9.91], "Al22": [1.01, 2.4, 1.57], "O30": [3.52, 5.35, 1.65], "O32": [1.31, 3.79, 0.34], "O34": [0.87, 3.86, 2.82], "O38": [-0.72, 7.26, 10.18], "O39": [7.4, 8.01, 7.1], "O52": [10.26, 2.14, 0.96], "O53": [8.48, 0.47, 7.82], "O59": [7.33, 10.65, 1.84], "O64": [8.2, 5.79, 8.29], "O65": [8.62, 4.37, 10.68], "O72": [1.16, 6.65, 1.52], "O76": [9.37, 2.48, 9.22], "O83": [-0.69, 11.38, 9.71], "O86": [8.47, 9.25, 9.41], "O87": [7.75, 1.79, 0.21], "O89": [7.96, 6.54, 0.13], "O91": [10.02, 9.64, 7.27], "Si99": [7.7, 6.48, 6.95], "Si100": [7.12, 1.19, 1.55], "Si102": [6.83, 9.59, 2.93], "Si105": [9.32, 10.29, 8.56], "Si109": [9.16, 2.59, -0.09], "Ge112": [0.04, 5.03, 1.62]}}], "notes_on_the_results": {"warnings": ["HSE06 often shares a hole between two O in silica, as at five of our six sites of Al there, where spin resonance finds it on one."]}}